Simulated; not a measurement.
{"formula": "Ni3RhB2", "space_group": "C2/m", "property": "Bader charges", "method": {"name": "r²SCAN, with Bader's analysis of the density", "program": "our DFT code", "known_error": "In our tests on over 100 crystals, our DFT code's and VASP's mean charges of an element differed by 0.01 e in the median, and by about 0.3 e at most, in perchlorates, where our DFT code's match a calculation with all the electrons."}, "notes": ["A Bader charge is not an oxidation state: in a salt it's usually smaller, and in an alloy it also counts how the atoms share the space.", "Our own script averages the atoms' charges, and gives any maximum of the density on a bond between two like atoms of a non-metal or metalloid to those atoms.", "Electrons between the atoms, as in an electride, count as an atom's unless the density has a maximum there."], "structure": {"cell": {"a": 11.431, "b": 3.166, "c": 7.217, "beta": 112.77}, "sites": [["Ni", "4i", 0.0751, 0, 0.1718], ["Ni", "4i", 0.1769, 0, 0.5362], ["Ni", "4i", 0.2906, 0, 0.9052], ["Rh", "4i", 0.44, 0, 0.2907], ["B", "4i", 0.1181, 0, 0.9169], ["B", "4i", 0.3648, 0, 0.6492]], "relaxed_in": "r²SCAN", "starting_structure": "a calculated one from the Alexandria database"}, "values": {"mean_charges_e": {"Ni": 0.12, "Rh": -0.2, "B": -0.07}, "mean_basin_volumes_Å3": {"Ni": 10.3, "Rh": 15.3, "B": 7.0}}, "ground_state": {"method": "r²SCAN", "program": "our DFT code", "energy_above_hull_meV_per_atom": 58, "magnetic_order": "none"}, "run_times": {"this_property": ["Our DFT code, r²SCAN single point with Bader charges (12 atoms, 875 k-points): 33 s on 16 vCPUs (AMD EPYC)."]}}